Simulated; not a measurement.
{"step": "SiClF* → SiCl* + F*", "face": "MnP-type RhSi(011)", "about": "Part of a network of reactions for the thermal atomic layer deposition of RhSi on itself. The slab was cut from the crystal at rev-vdW-DF2's lattice (a = 5.570, b = 3.107, c = 6.393 Å), and is 7.0 Å thick, with its lowest 50% of atoms held and Si outermost. In rev-vdW-DF2 it had the lowest surface energy of 38 endings of 9 low-index faces that aren't polar, each in its smallest cell, at chemical potentials midway between those of the film's equilibria with its two neighbouring solids. In rev-vdW-DF2's tests of this slab with Cl, CO and an adatom, a finer k-mesh than the energies' moved an energy of adsorption by up to 0.02 eV (1.2%), and more held layers by 0.05 eV (3.8%), where the percentages are of those energies' mean size. The film is taken to be this form of the crystal, though it may grow in another, or be amorphous.", "method": "Plane-wave PAW DFT in our DFT code. rev-vdW-DF2 made the structures and vibrations, from starts that learned potentials proposed, and r²SCAN+rVV10, optB88-vdW and RPBE are single points on those structures. optB88-vdW is close kin to rev-vdW-DF2, so their agreement shows little, and RPBE has no dispersion, so it binds large fragments too weakly. A star marks what is adsorbed. Each fragment is alone in its cell on a clean face, where a film that grows is crowded and rough. Energies are electronic, with no zero-point energy unless they say so. The slab is Rh48Si48, with its lowest 48 atoms held, in a cell of 1.58 nm² by 22.5 Å, with a dipole correction. Its k-mesh is 2×2 shifted for structures and 2×2 shifted for energies, which are extrapolated from a Gaussian smearing of 0.2 eV. Each energy had a search for lower electronic states. rev-vdW-DF2's also tested for a magnet, and the other methods have spin only where it found one. Wavenumbers are with the slab held still, so by the reduced mass the stretch of a bond to one of its atoms is too low, by up to about half where that atom is much the lighter. Reactants and products are each at their lowest found, and apart, from runs that aren't among those timed here. Atoms count as bonded within 1.22 times the sum of their covalent radii plus 0.1 Å, and hollows of different stacking aren't told apart.", "search": "The learned potential PET-MAD began 18 scans and 40 guesses with the bonds half made, and refined the lowest, which it also tried at 24 other places. Another learned potential climbed from 32 copies of the lowest tops. DFT tried 2 of the lowest paths, and a lower one may exist. Moves between sites and conformers are taken to be faster than the step. One calculator jumped between all these structures, which is the likely cause of any warning on its trajectory's energy.", "known_errors": ["Against 15 barriers of small molecules on Ru, Rh, Ir and NiAl, derived from measurements (three are those of functionals that match molecular beams, one of them RPBE), the mean absolute error was 0.41 eV (46% of the mean size) in rev-vdW-DF2, 0.50 (55%) in r²SCAN+rVV10, 0.35 (39%) in optB88-vdW and 0.16 (18%) in RPBE. On average rev-vdW-DF2 put the 7 from the gas 0.56 eV (77%) too low, the 5 splittings on the surface 0.29 eV (31%) too low and the 3 recombinations 0.28 eV (22%) too high. In rev-vdW-DF2, 29 differences between them of over 0.2 eV (0.87 on average) were 58% off, and 86% had the right sign. So rev-vdW-DF2 missed our pass mark (0.2 eV and 25%, with differences under 50% off and 85% right in sign). RPBE met it. Trends between faces are barely tested. No measured case had a halogen, a precursor or a large ligand, or was on Mo or a silicide.", "A random 162 steps were searched again on PET-MAD alone, about three times as hard and from another seed. In rev-vdW-DF2 its top was over 0.1 eV lower (about 14% of a typical barrier) in 24, and that much higher in 11. Only 10 of the lower ones were converged saddles that lead to the products, and those were at most 0.5 eV lower.", "As a test of the program alone, VASP made r²SCAN+rVV10 single points on the same structures for 1099 steps of smaller fragments without spin. Its barriers differed from our DFT code's by a mean 0.004 eV (0.6% of their mean size), and by at most 0.03."], "outcome": "The top is a saddle that was converged on DFT's forces, with a negative curvature along its mode. DFT relaxations from its two sides gave the structures before and after it. Those could stop at 0.05 eV/Å, so either may be a shelf and no true minimum.", "top_above_the_reactants_eV": {"rev-vdW-DF2": 0.45, "r²SCAN+rVV10": 0.53, "optB88-vdW": 0.45, "RPBE": 0.45, "range": "0.08 eV, 17% of their mean size (0.08 eV without RPBE)"}, "reaction_energy_eV": {"rev-vdW-DF2": 0.04, "r²SCAN+rVV10": 0.08, "optB88-vdW": 0.04, "RPBE": -0.19, "range": "0.27 eV, of values near zero (0.04 eV without RPBE)", "signs": "differ, but only by RPBE's"}, "rates": {"about": "By transition-state theory, at kT/h over the highest in free energy of the top and the two sides, with no tunnelling, diffusion or count of equivalent paths. Where two fragments meet, a constant is per site, and is to be multiplied by both coverages. The adsorbate's atoms vibrate harmonically on a rigid slab, with imaginary modes and those under 50 cm⁻¹ raised to that, which understates the entropy of what is loosely bound.", "°C": [200, 300, 400], "forward": {"rev-vdW-DF2_zero_point_change_to_the_top_eV": -0.03, "rev-vdW-DF2_prefactor_over_the_top_at_300_°C_per_s": "3.1e+12", "log10_rate_constant_per_s": {"rev-vdW-DF2": [8.0, 8.8, 9.4], "r²SCAN+rVV10": [7.1, 8.1, 8.8], "optB88-vdW": [8.0, 8.8, 9.4], "RPBE": [8.0, 8.8, 9.4], "range": [0.9, 0.7, 0.6], "range_without_RPBE": [0.9, 0.7, 0.6]}}, "backward": {"rev-vdW-DF2_zero_point_change_to_the_top_eV": -0.01, "rev-vdW-DF2_prefactor_over_the_top_at_300_°C_per_s": "2.1e+12", "log10_rate_constant_per_s": {"rev-vdW-DF2": [8.0, 8.8, 9.3], "r²SCAN+rVV10": [7.6, 8.5, 9.0], "optB88-vdW": [8.0, 8.8, 9.3], "RPBE": [5.6, 6.8, 7.6], "range": [2.4, 2.0, 1.7], "range_without_RPBE": [0.4, 0.3, 0.3]}}}, "in_rev-vdW-DF2": {"apart": {"SiClF*": "Si to 2 Rh", "F*": "F to 1 Si", "SiCl*": "Si to 3 Rh and 2 Si"}, "along_the_path": {"before": {"eV_against_the_top_on_the_structures_mesh": -0.43, "parting_F1–Si2_Å": 1.61, "bonded": "Si to 2 Rh"}, "top": {"eV_against_the_top_on_the_structures_mesh": 0.0, "parting_F1–Si2_Å": 2.2, "bonded": "F to 1 Si; Si to 2 Rh"}, "after": {"eV_against_the_top_on_the_structures_mesh": -0.09, "parting_F1–Si2_Å": 3.03, "bonded": "F to 1 Si; Si to 2 Rh"}}, "at_the_top": {"bonds_to_the_slab_Å": {"F1–Si(s)": [1.74], "Si2–Rh(s)": [2.29, 2.3]}, "own_bonds_Å": {"F1–Si2": 2.2, "Si2–Cl3": 2.06}, "bader_charge_e": -0.11, "bader_charges_e": {"F1": -0.87, "Si2": 1.47, "Cl3": -0.71}, "work_function_eV": {"clean": 4.84, "with_it": 4.9}, "d_band_centre_of_the_bonded_atoms_when_clean_eV": -2.06, "largest_move_of_a_slab_atom_Å": 0.2, "wavenumbers_cm-1": "112i 53 72 153 169 225 261 460 564", "structure_Å": "F1 0.00 0.00 1.77; Si2 2.07 0.53 1.25; Cl3 2.35 1.47 3.07; Si(s) -0.63 0.22 0.16; Rh(s) 1.34 1.43 -0.74; Rh(s) 3.33 -0.54 -0.34"}}, "run_times": ["a search for a fragment's poses with the learned potential PET-MAD (99 atoms): 177 s on 16 vCPUs (AMD EPYC).", "a search for a step's saddles with the learned potential PET-MAD (99 atoms): 644 s on 16 vCPUs (AMD EPYC).", "rev-vdW-DF2 search for a saddle and its ends in our DFT code, with the learned potential PET-MAD choosing the steps (99 atoms): 1,224 s on 16 vCPUs (Intel Xeon).", "rev-vdW-DF2 relaxation of a slab in our DFT code (96 atoms): 34 s on 16 vCPUs (AMD EPYC).", "rev-vdW-DF2 single point on a slab in our DFT code, with a search for lower electronic states, 3 runs (96 to 99 atoms): 20 to 224 s each on 16 vCPUs (AMD EPYC).", "r²SCAN+rVV10 single point on a slab in our DFT code, with a search for lower electronic states, 2 runs (96 to 99 atoms): 98 to 106 s each on 16 vCPUs (AMD EPYC).", "optB88-vdW single point on a slab in our DFT code, with a search for lower electronic states, 2 runs (96 to 99 atoms): 34 to 113 s each on 16 vCPUs (AMD EPYC).", "RPBE single point on a slab in our DFT code, with a search for lower electronic states, 2 runs (96 to 99 atoms): 19 to 21 s each on 16 vCPUs (AMD EPYC).", "searches for saddles and their ends with a learned potential, and not DFT (99 atoms): 18 s on one shared H100.", "rev-vdW-DF2 force constants of an adsorbate by finite differences in our DFT code (99 atoms): 309 s on 16 vCPUs (AMD EPYC)."]}